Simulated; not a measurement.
{"what": "The passage of one W atom through monolayer 1H-WSe₂ with two Se vacancies, one in each face and as close as they can be.", "series": ["Metals through monolayer 1H-WSe₂ with two Se vacancies, one in each face and as close as they can be (the metal changes)", "W through openings in monolayer 1H-WSe₂ (the opening changes)", "W through sheets with two chalcogen vacancies, one in each face and as close as they can be (the sheet changes)"], "method": "Plane-wave PAW DFT in our DFT code, with a smooth cutoff about 450 eV, Gaussian smearing of 0.01 eV, a dipole correction and a search for lower electronic states at each minimum and top. Structures, and every value that names no other method, are from r²SCAN+rVV10 on Γ alone, at its own lattice constant. The values of HSE06+rVV10, rev-vdW-DF2, RPBE are single points at those structures, and not their own minima or saddles. HSE06's rVV10 has our DFT code's own fitted damping. RPBE has no dispersion. Each value under energies includes the change that r²SCAN+rVV10 gave on a Γ-centred 3×3 k-mesh. The periodic cell is neutral, with one guest, and the sheet free-standing, with no substrate, metal film or field. Energies are static, with no zero-point or thermal terms, and with collinear spin and no spin–orbit coupling.", "search": "The learned potential PET-MAD-S 1.6 proposed the structures: it dropped the atom on up to ten spots of each face (or of one, where they're alike) and put it at 16 random places in the sheet, all within 2.5 Å of the defect's middle, and relaxed 13 ways through, of which 3 had their minima relaxed in DFT. The minima and tops given here were then relaxed in r²SCAN+rVV10, with every atom free and the cell fixed, the tops by a climbing elastic band. The atom was also dropped into the widest channel in r²SCAN+rVV10 itself. The path is the lowest over all those hops, which may be joined through copies by symmetry. Hops that looked far lower than the highest weren't climbed. No path was tried on which the atom stays behind in place of one of the sheet's, so a lower route may exist.", "lab_check": "The barriers are unchecked, as we found no measured one for a metal's passage through a known opening. Against related measurements, mostly on supported sheets or bulk crystals, r²SCAN+rVV10 missed two of our marks. Taking a top under the free atom's energy plus 0.3 eV as passable, it gave 4 of 5 reported outcomes (3 of them inferred with DFT's help), but not the only one that was blocked, Au at bilayer silica. For K on graphene it gave a binding 46% (0.46 eV) stronger, and a height just over 7% lower, than those on graphite, against marks of 25% and 7%. It met our marks on 6 bond lengths in graphene's holes (1.2% off on average; 4 are EXAFS fits of N-doped carbon powders) and on adatoms' sites and magnetism (5 of 6 right, but not Co's site).", "known_errors": "The search can miss a lower path or minimum. A second one, with other random starts and twice the effort, moved 5 of 58 random cases' barriers by over 0.1 eV: one down by 0.4 eV (53%), and four up by 8 to 14%. Another learned potential led DFT to a barrier over 0.1 eV lower in 2 of 27 (by 4 to 5%), and to such a deeper minimum in 1 of 28 (by 7% of its binding). Cells about twice as large moved 10 barriers by 0.05 eV on average (1.5% of their mean, but 45% of the smallest), and their binding energies by up to 7%, though the cases that depend most on the k-mesh weren't among them. In 4 cases VASP, on the same structures, differed by up to 0.02 eV in the barrier (at most 8%) and up to 0.13 eV in the binding energy (29% of that one).", "definitions": "A minimum counts if the guest has pulled none of the sheet's atoms from its place and lies within 3.3 Å of the defect's axis, or else only where no other was found. A landing is the lowest such one that an atom dropped from that side relaxed into, which can lie within the sheet, or at which the proposed paths stopped at over 2.2 Å from the middle on that side, if the way from there has the same top. A barrier is the path's top over that landing, so it leaves out the energy to get away again afterwards. The binding energy is the free atom's and the empty sheet's, less that of the deepest minimum that counts, which needn't lie on the path. A height is over the sheet's middle plane, as that lies about the atom. The solid metal is bcc W.", "empty_sheet": {"cell": "W27Se52", "unstrained_lattice_constant_A": 3.299, "faces_are_alike": true, "widest_straight_channel_radius_to_the_nuclei_A": 1.79, "cell_moment_muB": {"r²SCAN+rVV10": 0.0, "HSE06+rVV10": 0.0, "rev-vdW-DF2": 0.0, "RPBE": 0.0}, "highest_filled_and_lowest_empty_level_from_the_upper_vacuum_eV": {"r²SCAN+rVV10": [-5.39, -4.09], "HSE06+rVV10": [-5.62, -3.93]}, "about": "This is the lowest form that was found from starts near the plain cut. One whose atoms have hopped to other sites could be lower.", "largest_move_as_the_opening_relaxed_A": 0.29}, "free_atom_moment_muB": {"r²SCAN+rVV10": 6.0, "HSE06+rVV10": 6.0, "rev-vdW-DF2": 6.0, "RPBE": 6.0}, "outcome": "In r²SCAN+rVV10 the cell's moment is 0 μB at the upper landing and 2 at the top, so the barrier assumes that the spin changes freely on the way. In r²SCAN+rVV10 the opening holds the atom 3.8 eV more tightly than the perfect sheet does, so getting away costs more than passing.", "energies": {"barrier_from_above_eV": {"r²SCAN+rVV10": 1.85, "HSE06+rVV10": 1.73, "rev-vdW-DF2": 2.06, "RPBE": 2.12}, "binding_energy_eV": {"r²SCAN+rVV10": 5.01, "HSE06+rVV10": 5.21, "rev-vdW-DF2": 5.54, "RPBE": 4.26}, "top_over_the_free_atom_eV": {"r²SCAN+rVV10": -3.16, "HSE06+rVV10": -3.48, "rev-vdW-DF2": -3.48, "RPBE": -2.14}, "deepest_minimum_over_the_solid_metal_eV": {"r²SCAN+rVV10": 3.35}, "top_over_the_solid_metal_eV": {"r²SCAN+rVV10": 5.2}, "deepest_minimum_over_an_adatom_on_the_perfect_sheet_eV": {"r²SCAN+rVV10": -3.83, "HSE06+rVV10": -4.04, "rev-vdW-DF2": -4.22, "RPBE": -3.67}, "top_over_an_adatom_on_the_perfect_sheet_eV": {"r²SCAN+rVV10": -1.98, "HSE06+rVV10": -2.31, "rev-vdW-DF2": -2.16, "RPBE": -1.55}}, "agreement": {"barrier_from_above": "The 4 functionals span 0.39 eV (21% of r²SCAN+rVV10's value), and agree on the sign.", "binding_energy": "The 4 functionals span 1.28 eV (26% of r²SCAN+rVV10's value), and agree on the sign.", "top_over_the_free_atom": "The 4 functionals span 1.34 eV (42% of r²SCAN+rVV10's value), and agree on the sign."}, "rates": {"about": "log₁₀ of the passages a second of an atom at the upper landing, by Arrhenius's law with an assumed, and not calculated, attempt frequency of 10¹³ per second. It leaves out getting away on the far side, and the atom's leaving by easier ways.", "at_100_C": {"r²SCAN+rVV10": -12.0, "HSE06+rVV10": -10.4, "rev-vdW-DF2": -14.8, "RPBE": -15.6, "spread_in_decades": 5.3}, "at_400_C": {"r²SCAN+rVV10": -0.9, "HSE06+rVV10": 0.0, "rev-vdW-DF2": -2.4, "RPBE": -2.9, "spread_in_decades": 2.9}}, "landing_from_above": {"height_A": 1.5, "nearest_neighbours_A": {"W": [2.42, 2.42, 2.56], "Se": [2.78, 2.78]}, "guest_hirshfeld_moment_muB": 0.0, "guest_bader_charge_e": 0.2, "sheet_bonds_opened": ["W–W from 2.80 to 3.68 Å"], "largest_move_of_a_sheet_atom_A": 0.44, "cell_moment_muB": {"r²SCAN+rVV10": 0.0, "HSE06+rVV10": 0.0, "rev-vdW-DF2": 0.0, "RPBE": 0.0}, "highest_filled_and_lowest_empty_level_from_the_upper_vacuum_eV": {"r²SCAN+rVV10": [-4.75, -3.96], "HSE06+rVV10": [-4.99, -3.81]}}, "top_of_the_path": {"height_A": -0.46, "nearest_neighbours_A": {"W": [2.43, 2.58, 2.61, 3.23], "Se": [2.71]}, "guest_hirshfeld_moment_muB": 1.31, "guest_bader_charge_e": 0.23, "sheet_bonds_opened": ["W–W from 2.80 to 4.84 Å", "W–W from 2.81 to 4.55 Å"], "sheet_bonds_made": ["Se–W from 4.40 to 2.72 Å", "Se–W from 4.40 to 2.70 Å"], "largest_move_of_a_sheet_atom_A": 1.75, "cell_moment_muB": {"r²SCAN+rVV10": 2.0, "HSE06+rVV10": 2.0, "rev-vdW-DF2": 2.0, "RPBE": 2.0}, "highest_filled_and_lowest_empty_level_from_the_upper_vacuum_eV": {"r²SCAN+rVV10": [-4.79, -4.26], "HSE06+rVV10": [-5.07, -4.15]}, "energy_of_bending_the_sheet_alone_eV": 4.34}, "path": {"about": "From above to below, in r²SCAN+rVV10, without the finer mesh. Energies count from the landing from above, and the images' include the smearing's entropy.", "steps": [{"minimum_eV": 0.0, "height_A": 1.5, "nearest_neighbours_A": {"W": [2.42, 2.42, 2.56], "Se": [2.78, 2.78]}}, {"hop": "climbed", "top_eV": 1.79, "images_height_A": [1.5, 1.5, 1.32, 0.86, -0.46, -1.11, -1.54, -1.56, -1.5], "images_eV": [0.0, 0.01, 0.66, 1.44, 1.79, 1.23, 0.06, 0.1, 0.0], "images_cell_moment_muB": [0.0, 0.0, 0.0, 0.0, 2.0, 0.0, 0.0, 0.0, 0.0]}, {"minimum_eV": 0.0, "height_A": -1.5, "nearest_neighbours_A": {"W": [2.42, 2.42, 2.56], "Se": [2.78, 2.78]}}], "crosses_this_far_from_the_axis_A": 0.9, "higher_paths_tops_eV": [1.95, 2.63]}, "structures": {"about": "Cartesian positions in Å, from r²SCAN+rVV10, of the guest and of 24 of the sheet's atoms about its way.", "cell": [[14.846, 8.572, 0.0], [-14.846, 8.572, 0.0], [0.0, 0.0, 17.0]], "empty": ["W 3.25 -1.87 0.00", "W 1.40 0.81 0.00", "Se 3.16 0.02 1.65", "Se 3.16 0.02 -1.65", "Se -4.93 2.85 -1.66", "W 4.89 0.95 0.00", "W -1.40 0.81 0.00", "W -3.27 3.76 0.00", "Se -1.59 2.73 1.65", "Se -1.59 2.73 -1.65", "W 0.00 3.75 0.00", "Se 1.59 2.73 1.65", "Se 1.59 2.73 -1.65", "W 3.27 3.76 0.00", "W -1.62 -4.71 0.00", "W -3.25 -1.87 0.00", "Se -1.56 -2.74 1.65", "Se -1.56 -2.74 -1.65", "W 0.00 -1.62 0.00", "Se 1.56 -2.74 1.65", "Se 1.56 -2.74 -1.65", "W -4.89 0.95 0.00", "Se -3.16 0.02 1.65", "Se -3.16 0.02 -1.65"], "landing_from_above": ["W 0.00 0.53 1.52", "W 3.37 -1.85 0.01", "W 1.84 0.81 -0.02", "Se 3.41 -0.01 1.70", "Se 3.39 -0.07 -1.80", "Se -4.95 2.85 -1.69", "W 4.99 0.93 -0.05", "W -1.84 0.81 -0.02", "W -3.30 3.75 0.00", "Se -1.66 2.75 1.70", "Se -1.62 2.76 -1.64", "W 0.00 3.76 0.05", "Se 1.66 2.75 1.70", "Se 1.62 2.76 -1.63", "W 3.30 3.75 0.00", "W -1.65 -4.67 0.02", "W -3.37 -1.85 0.01", "Se -1.65 -2.72 1.71", "Se -1.59 -2.68 -1.59", "W 0.00 -1.64 0.16", "Se 1.65 -2.72 1.71", "Se 1.59 -2.68 -1.59", "W -4.99 0.93 -0.05", "Se -3.41 -0.01 1.70", "Se -3.39 -0.07 -1.80"], "top_of_the_path": ["W -0.57 0.68 -0.48", "W 3.33 -1.89 -0.02", "W 1.81 0.85 -0.04", "Se 3.35 -0.05 1.71", "Se 3.37 -0.04 -1.75", "Se -4.82 2.75 -1.56", "W 5.00 0.90 0.00", "W -2.97 1.58 0.02", "W -3.15 4.11 0.02", "Se -1.51 2.82 1.64", "Se -1.54 2.88 -1.73", "W 0.12 3.80 -0.03", "Se 1.70 2.76 1.65", "Se 1.73 2.78 -1.69", "W 3.34 3.77 -0.01", "W -1.61 -4.69 0.01", "W -3.30 -1.92 0.01", "Se -1.55 -2.71 1.63", "Se -1.56 -2.74 -1.65", "W 0.13 -1.76 -0.04", "Se 1.68 -2.77 1.67", "Se 1.66 -2.79 -1.70", "W -5.31 0.64 0.01", "Se -3.53 -0.11 1.76", "Se -3.48 -0.12 -1.74"]}, "run_times": ["relaxation with r²SCAN+rVV10 in our DFT code (3 atoms): 8 s on 8 vCPUs (AMD EPYC).", "starting structures, relaxed by the learned potential PET-MAD-S 1.6 (79 atoms): 44 s on 4 vCPUs (AMD EPYC).", "r²SCAN+rVV10 relaxations in our DFT code, with searches for lower electronic states, 21 runs (79 to 80 atoms): 139 to 1,053 s each on 16 vCPUs (AMD EPYC, Intel Xeon).", "a search for resting places and paths, by the learned potential PET-MAD-S 1.6 (80 atoms): 1,350 s on 8 vCPUs (AMD EPYC).", "r²SCAN+rVV10 climbing elastic band in our DFT code, with a search for lower electronic states at its top, 4 runs (80 atoms): 869 to 5,685 s each on 16 vCPUs (AMD EPYC, Intel Xeon).", "single points in our DFT code, with searches for lower electronic states, by r²SCAN+rVV10, rev-vdW-DF2, RPBE, 4 runs (1 to 80 atoms): 36 to 1,302 s each on 16 vCPUs (AMD EPYC).", "HSE06+rVV10 single point in our DFT code, started from r²SCAN+rVV10's, with searches for lower electronic states, 4 runs (1 to 80 atoms): 16 to 54 s each on one H200.", "single points in our DFT code, with searches for lower electronic states, by r²SCAN+rVV10 (79 atoms): 668 s on 16 vCPUs (Intel Xeon).", "r²SCAN+rVV10 relaxation of the solid metal in our DFT code (1 atoms): 9 s on 8 vCPUs (AMD EPYC)."]}